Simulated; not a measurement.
{"formula": "BaNd2Mn2O7", "space_group": "I4/mmm", "property": "magnetic moments under pressure", "method": {"name": "r²SCAN+U (U = 1.7 eV on Mn), from cells of slightly less and more volume with the shape and atoms relaxed, at 0 K", "program": "our DFT code", "known_error": "In our tests of r²SCAN on three strongly magnetic metals, the net moment's fall with pressure was within 12% of the measured one in two of them, but three times too small in YFe₂, and in 29 crystals whose d ln m/d ln V was 1 or more, another meta-GGA found no magnetic order in half, and typically differed by a factor of two in the rest; none of those tests used our PAW files with 4f in the core."}, "notes": ["The remaining notes are on the crystal's structure and ground state.", "Nd is calculated as trivalent, with its 4f electrons held in the core, so their moment and levels are left out. Its PAW file is pslibrary's, regenerated with an added f projector that was set by agreement with VASP.", "r²SCAN+U can choose the wrong magnetic order, or give one to a crystal that really has none."], "caution": "The crystal's structure or ground state is in some doubt; see the notes after the results.", "values": {"log_moment_slope_with_log_volume": 0.3, "hydrostatic_bulk_modulus_GPa": 158}, "structure": {"cell": {"a": 3.91, "c": 20.527}, "sites": [["Ba", "2a", 0, 0, 0], ["Nd", "4e", 0, 0, 0.1819], ["Mn", "4e", 0, 0, 0.4005], ["O", "2b", 0, 0, 0.5], ["O", "4e", 0, 0, 0.2942], ["O", "8g", 0, 0.5, 0.1077]], "relaxed_in": "r²SCAN+U (U = 1.7 eV on Mn)", "starting_structure": "a calculated one from the Materials Project"}, "ground_state": {"method": "r²SCAN+U", "program": "our DFT code", "energy_above_hull_meV_per_atom": 6, "magnetic_order_without_4f_moments": "ferromagnetic", "kind_of_order_is_decided_in_this_method": false}, "notes_on_the_results": {"notes": ["With 2% less and more volume (steps of 0.02 in ln V), and the shape and atoms relaxed, in the same magnetic order, the pressure changes by +3.31 and −3.01 GPa, which is a bulk modulus of 158 GPa. Each 1% of volume changes a by 0.35% and c by 0.31%.", "The integral of the spin density's size, which is 0.71 μB per atom, changes by −0.57% when squeezed and by +0.62% when stretched, so d ln m/d ln V is 0.30. The net moment doesn't change.", "The remaining notes are on the crystal's structure and ground state.", "The magnetic order is undecided, since the lowest states are too close to rank with confidence.", "The Mn ions lie on a symmetry axis and, by a rough count from the net moment, may have their d level partly filled, and no run started from a Jahn–Teller distortion that alternates from ion to ion. So r²SCAN+U could have missed a gap that needs such a distortion, or an order of the orbitals or charges.", "The crystal comes out as a metal with its U, which suits insulators: a U favours moments, and an order of charges or orbitals that would open a gap can be missed."]}, "run_times": {"this_property": ["Our DFT code, r²SCAN+U relaxation in a fixed cell, 7 runs (12 atoms, 675 k-points, spin-polarised): from 27 s (4 steps) to 39 s (5 steps) on 16 vCPUs (AMD EPYC), summing to 3.5 min."]}}